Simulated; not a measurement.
{"formula": "BaAu2O4", "space_group": "I4_1/a", "property": "thermal expansion", "method": {"name": "the quasi-harmonic approximation to first order (Grüneisen's relation), by finite displacements in r²SCAN", "program": "The DFT code for the forces and stresses, with our own scripts for the phonons and their sums", "known_error": "In our test of r²SCAN on 31 insulators without moments, mostly simple and all bonded in three dimensions, the mean coefficient near 300 K was typically 9% from the measured one, and nine in ten were within 20%, while the seven whose axes were compared, all uniaxial, were typically 1 × 10⁻⁶/K off along an axis and 4 at worst, which a crystal that expands more may exceed."}, "notes": ["The phonons are frozen waves at 3 special wavevectors, in supercells of up to 56 atoms, with the crystal pulled and pushed by up to 0.8%.", "The modes and the stiffness are kept as at 0 K, so above 300 K a real crystal's coefficient usually rises further than these do.", "The full quasi-harmonic approximation, which lets the crystal soften as it swells and here, as a simplification, takes each frequency as a straight line in the strain, tends to overshoot in insulators.", "The middle third of the modes may mix unlike ones, so its mean frequency may be that of none of them.", "The listed modes are at the volume of 0 K, and their Grüneisen parameters are for pressure from all sides. A single mode's is less sure than a group's, above all at a low frequency.", "Left out are defects, melting and other changes of phase, and any anharmonicity beyond the modes' shift with strain.", "A mean coefficient is over the directions, and at one temperature unless a range is named. The bulk moduli are Reuss's bound. Those at 0 and 300 K are the static lattice's at those temperatures' volumes, so they have only the softening that comes from swelling. The modes are grouped by frequency, and their Grüneisen parameters are weighted by heat capacity. Those, the thermal pressures and any compliances are at the volume of 0 K with zero-point motion, and the mean coefficient is the thermal pressure over three times the modulus there.", "Wavevectors q are in the reciprocal axes of the conventional cell.", "The values leave out spin–orbit coupling.", "The remaining notes are on the crystal's structure and ground state.", "In our tests on compounds of Rh, Ir, Pd, Pt or Au with oxygen or a halogen, the gap in r²SCAN was typically 30 to 50% narrower than HSE06's, which may itself be too wide."], "values": {"mean_linear_expansion_at_300_K_1e-6_per_K": 7.9, "expansion_by_axis_at_300_K_1e-6_per_K": {"a": 10.4, "b": 10.4, "c": 3.0}, "thermal_pressure_by_axis_at_300_K_MPa_per_K": {"a": 2.3, "b": 2.3, "c": 2.5}, "compliances_at_0_K_per_TPa": {"S11 + S12": 7.55, "S13": -2.72, "S33": 6.22}, "mean_linear_expansion_by_temperature_1e-6_per_K": {"100 K": 4.4, "200 K": 6.7, "300 K": 7.9, "400 K": 8.5, "500 K": 8.8, "700 K": 9.1, "1000 K": 9.3, "1300 K": 9.3}, "mean_linear_expansion_from_300_to_1000_K_1e-6_per_K": 8.9, "fully_quasi_harmonic_expansion_at_300_K_1e-6_per_K": 8.2, "mean_gruneisen_parameter_at_300_K": 1.06, "mean_frequency_by_third_of_the_modes_cm-1": {"lowest": 92, "middle": 272, "highest": 570}, "gruneisen_parameter_by_third_of_the_modes": {"lowest": 1.2, "middle": 1.1, "highest": 0.8}, "part_of_mean_expansion_by_third_of_the_modes_1e-6_per_K": {"lowest": 3.6, "middle": 3.0, "highest": 1.3}, "thermal_pressure_at_300_K_MPa_per_K": 2.3, "zero_point_swelling_percent_of_volume": 0.56, "volume_at_300_K_Å3_per_atom": 15.52, "density_at_300_K_g_per_cm3": 9.1, "static_bulk_modulus_GPa": 98, "bulk_modulus_at_0_K_GPa": 96, "bulk_modulus_at_300_K_GPa": 94, "heat_capacity_at_constant_pressure_at_300_K_J_per_K_mol_atoms": 20.1, "specific_heat_at_300_K_J_per_g_K": 0.237, "calculated_wavevectors": [{"at": "q = (0, 0, 1/2)", "percent_of_zone": 25.0, "modes_as_cm-1_and_gruneisen_parameter": [[32, -0.5], [32, -0.5], [78, 1.5], [91, 1.6], [91, 1.6], [92, 0.8], [94, 1.1], [100, 1.3], [100, 1.3], [103, 1.6], [113, 1.7], [117, 1.9], [117, 1.9], [117, 1.6], [128, 1.0], [175, 0.77], [175, 0.77], [215, 0.67], [222, 1.84], [244, 1.34], [244, 1.34], [269, 1.31], [303, 1.01], [303, 1.01], [312, 1.08], [319, 1.15], [448, 1.0], [448, 1.0], [453, 1.03], [474, 0.91], [510, 0.79], [522, 0.75], [522, 0.75], [545, 0.76], [603, 0.73], [604, 0.71], [604, 0.71], [616, 0.67], [623, 0.65], [623, 0.65], [626, 0.65], [657, 0.72]]}, {"at": "q = (1/2, 0, 0)", "percent_of_zone": 50.0, "modes_as_cm-1_and_gruneisen_parameter": [[47, 1.2], [50, 0.7], [68, -0.4], [78, 1.1], [84, 0.3], [88, 1.8], [90, 1.8], [97, 1.3], [105, 1.8], [108, 1.2], [109, 1.1], [110, 0.9], [122, 2.1], [128, 1.5], [144, 1.9], [172, 0.8], [174, 0.78], [209, 0.74], [218, 1.5], [247, 1.43], [252, 1.48], [265, 1.27], [303, 0.98], [304, 1.1], [316, 1.12], [319, 1.06], [441, 1.06], [445, 1.01], [459, 0.97], [460, 0.97], [511, 0.81], [524, 0.77], [537, 0.73], [547, 0.76], [601, 0.73], [602, 0.73], [609, 0.69], [612, 0.72], [621, 0.68], [625, 0.63], [627, 0.65], [640, 0.63]]}, {"at": "q = (1/2, 1/2, 1/2)", "percent_of_zone": 25.0, "modes_as_cm-1_and_gruneisen_parameter": [[58, -0.3], [58, -0.3], [71, 0.1], [71, 0.1], [81, 2.2], [81, 2.2], [88, 0.8], [88, 0.8], [110, 0.8], [110, 0.8], [111, 2.1], [111, 2.1], [127, 2.1], [127, 2.1], [149, 0.8], [149, 0.8], [196, 0.93], [196, 0.93], [227, 1.43], [227, 1.43], [268, 1.31], [268, 1.31], [307, 1.09], [307, 1.09], [309, 1.05], [309, 1.05], [445, 1.05], [445, 1.05], [457, 0.97], [457, 0.97], [513, 0.78], [513, 0.78], [548, 0.74], [548, 0.74], [603, 0.71], [603, 0.71], [607, 0.75], [607, 0.75], [623, 0.64], [623, 0.64], [631, 0.64], [631, 0.64]]}]}, "measured": ["Measured: volume 15.14 Å³/atom (diffraction)."], "structure": {"origin_choice": 2, "cell": {"a": 6.472, "c": 10.27}, "sites": [["Ba", "4a", 0, 0.25, 0.125], ["Au", "8d", 0, 0, 0.5], ["O", "16f", 0.1491, 0.0153, 0.3291]], "relaxed_in": "r²SCAN", "starting_structure": "a measured one from the Crystallography Open Database"}, "ground_state": {"method": "r²SCAN", "program": "dft", "energy_above_hull_meV_per_atom": 0, "magnetic_order": "none"}, "notes_on_the_results": {"notes": ["As a check, a set that samples the zone more coarsely (one special wavevector, in a supercell of 28 atoms) gives a mean coefficient of 8.0 × 10⁻⁶/K and a mean Grüneisen parameter of 1.07, both at 300 K. Along an axis the two sets' coefficients differ by up to 0.1 × 10⁻⁶/K. Both sets were chosen by the learned potentials PET-OMAD and PET-MAD, which give 8.1 and 7.2 × 10⁻⁶/K for the mean coefficient at 300 K, on structures that the potentials relaxed and DFT didn't.", "In the coarser set of wavevectors, the Grüneisen parameters of the groups of modes differ by up to 0.05, and their mean frequencies by up to 2%.", "Modes with a negative Grüneisen parameter cancel 2% of what the rest adds to the mean coefficient. In the coarser set that share is 0%.", "In DFT the crystal has no imaginary mode at the wavevectors that were calculated for these numbers, near the volume that zero-point motion gives it. It is stable throughout the zone in the learned potentials PET-OMAD, PET-MAD and PET-OMat, on structures that the potentials relaxed and DFT didn't.", "A separate calculation of its harmonic spectrum, by frozen waves, found no imaginary mode at its own wavevectors."]}, "run_times": {"this_property": ["The learned potential PET-OMAD, relaxation, and quasi-harmonic phonons in supercells (14-atom unit cell): 2.2 min on 4 vCPUs (AMD EPYC).", "The learned potential PET-MAD, relaxation, and quasi-harmonic phonons in supercells (14-atom unit cell): 3.0 min on 4 vCPUs (AMD EPYC).", "The learned potential PET-OMat, relaxation, and quasi-harmonic phonons in supercells (14-atom unit cell): 2.4 min on 4 vCPUs (AMD EPYC).", "r²SCAN single point, 16 runs (14 atoms, 5×5×5 k-mesh): 11 to 29 s each on 4 vCPUs (Intel Xeon), summing to 6.1 min.", "r²SCAN single point, 188 runs: from 26 s to 3.7 min (both of those: 28 atoms, 75 k-points) on 16 vCPUs, summing to 3.3 h.", "Together these used 53 vCPU-hours."]}}